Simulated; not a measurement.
{"formula": "ScPuF6", "space_group": "Fm-3m", "property": "orbital make-up of the electronic states", "method": {"name": "r²SCAN+U (U = 1 eV on Pu), with Löwdin's projections of the states", "program": "dft", "known_error": "We haven't tested it with a U on an f shell, and without a U another choice of orbitals often changes a share by 10 to 60% of itself, and typically moves a centre by 0.1 eV, or by 0.3 for an early metal's d and 0.7 for a metal's p."}, "notes": ["The DFT code projects the states on free atoms' orbitals, made orthogonal by Löwdin's method, and our own script averages over energy, so counts and shares are approximate.", "A shell's centre is the mean energy of the middle 80% of its filled states, over all its element's atoms, and its marks are the means around their 10% and 90% points. Its count includes its share of the bonds, so a formally empty shell has one too.", "What a shell has below the lowest energy that is counted, as in the 2s bands of N, O and F, is left out, so its count can be short.", "Energies are from the valence-band top, and states are counted down to −12 eV. A shell may have gaps between its marks, so its centre is a mean and needn't be a level. Weight in a distant band can pull a mark far out, and the centre too.", "The U lowers the filled states of the shell that it acts on and raises the empty ones, so these figures depend on its size.", "In reality the 5f states of Pu are much changed by spin–orbit coupling and by correlation, which are left out, so their figures are only a rough guide.", "The shares of the highest filled and the lowest empty state are means over any states that are degenerate with them. Those within 0.3 eV can differ, since a flatter band nearby can outweigh that state.", "The rest of the states lies in shells that aren't named, such as most elements' outer s, or in no orbital, as between the atoms. Most metals' empty p shells aren't projected on, so their neighbours' counts and shares take in part of that weight.", "The d shells of Sc and Pu are wide enough to take in part of the neighbours' states, so their weight in the filled states can be too high.", "The remaining notes are on the crystal's structure and ground state.", "With spin–orbit coupling a gap in r²SCAN+U is usually too narrow, so it needn't be nearer the real one than the gap without.", "r²SCAN+U can choose the wrong magnetic order, or give one to a crystal that really has none."], "caution": "The crystal's structure or ground state is in some doubt; see the notes after the results.", "structure": {"cell": {"a": 8.63}, "sites": [["Sc", "4a", 0, 0, 0], ["Pu", "4b", 0.5, 0.5, 0.5], ["F", "24e", 0.2338, 0, 0]], "relaxed_in": "r²SCAN+U (U = 1 eV on Pu)", "starting_structure": "a calculated one from the Alexandria database"}, "values": {"filled_shells": {"Sc 3d": {"electrons_per_atom": 1.0, "centre_eV": -5.98, "lower_mark_eV": -6.8, "upper_mark_eV": -5.4}, "Pu 6d": {"electrons_per_atom": 0.8, "centre_eV": -5.77, "lower_mark_eV": -6.8, "upper_mark_eV": -5.0}, "Pu 5f": {"electrons_per_atom": 5.2, "centre_eV": -0.41, "lower_mark_eV": -2.6, "upper_mark_eV": 0.0}, "F 2p": {"electrons_per_atom": 5.5, "centre_eV": -5.29, "lower_mark_eV": -6.5, "upper_mark_eV": -4.5}}, "shares_within_0.3_eV_of_the_valence_band_top_percent": {"Pu 5f": 96, "F 2p": 3, "the rest": 1}, "shares_within_0.3_eV_of_the_conduction_band_bottom_percent": {"Pu 5f": 93, "F 2p": 3, "Sc 3d": 2, "the rest": 2}, "shares_of_the_highest_filled_state_percent": {"Pu 5f": 100}, "shares_of_the_lowest_empty_state_percent": {"Pu 5f": 93, "Sc 3d": 3, "F 2p": 2, "the rest": 2}, "other_spins_edge_below_the_valence_band_top_eV": 4.31, "other_spins_edge_above_the_conduction_band_bottom_eV": 1.25, "top_and_bottom_have_opposite_spins": false}, "ground_state": {"method": "r²SCAN+U", "program": "dft", "energy_above_hull_meV_per_atom": 99, "magnetic_order": "ferromagnetic", "kind_of_order_is_decided_in_this_method": false}, "notes_on_the_results": {"notes": ["The remaining notes are on the crystal's structure and ground state.", "The ground state's moments on plutonium are the spins alone, without the orbital moments that spin–orbit coupling brings. The real moments on plutonium, and their order, may be quite different, or they may vanish.", "The magnetic order is undecided, since the lowest states are too close to rank with confidence.", "An order of the f orbitals strains the crystal by up to 0.5% and shifts atoms by up to 0.02 Å, which is averaged out in the structure that is given.", "The electrons with a U may settle in several states, and this is the lowest that a search found in this cell."]}, "run_times": {"this_property": ["r²SCAN+U single point with density of states (8 atoms, 6×6×6 k-mesh, 13×13×13 k-mesh for the density of states, spin-polarised): 29 s on 16 vCPUs (Intel Xeon)."]}}